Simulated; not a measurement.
{"material": "amorphous Ta₀.₉Hf₀.₁O₂.₄₅ on Si₃Ge", "family": "amorphous insulators on silicon, germanium and other cubic channels", "design": {"channel": "Si3Ge", "host": "Ta", "guest": "Hf", "share": 0.1, "nitrogen": 0}, "what": "one periodic stack of amorphous Ta₀.₉Hf₀.₁O₂.₄₅ and Si₃Ge(001), with two interfaces", "formula": "Hf3Ta28Ge24O92Si64", "method": "A stack is periodic, with two abrupt interfaces on Si₃Ge(001), and has no native oxide, interlayer, hydrogen or fixed charge. The insulator has just enough extra anions to take the electrons of the faces' cut bonds. The channel is an unstrained, ordered cell of eight atoms, and not a random alloy. The insulator was melted and quenched between the faces by the learned potential PET-MAD, with every mass set to 25 u, under restraints that keep the channel whole, its back bonds free of anions, the anions apart and the film unpolarised. Then r²SCAN relaxed it for up to about eight steps at one k-point, with the channel's inner planes held, and lined up the two sides by the potentials at their atoms. The insulator's edges are medians over 6 cells of the glass alone, which PET-MAD quenched and r²SCAN relaxed. They are from PBE0 with 1/ε∞ of exact exchange, in one snapshot of PET-MAD's zero-point and 300 K vibrations. The channel's edges are HSE06's at r²SCAN's lattice, with the valence edge raised as spin–orbit coupling raises r²SCAN's. The code is our DFT code, but for the channel's lattice and spin–orbit shift and the glass's ε∞, which are VASP's.", "check_against_measurements": {"summary": "This method failed its check, against internal photoemission from one group on 12 channels and photoemission from seven groups on silicon. Between channels, a change in the insulator's conduction edge over the channel's valence edge was 0.68 eV off (root mean square), where 0.5 was allowed and predicting no change gives 0.70. A change of insulator was 0.69 eV off for electrons, against 0.64, and 0.87 for holes, against 0.92. Without silica, both were about twice as far off as predicting no change. Against internal photoemission, the conduction edges of insulators other than silica lay 0.5 eV too low on silicon, on average, and 0.5 eV too high on germanium. Barriers for holes were 0.7 eV too high on average, and Al₂O₃'s and HfO₂'s on silicon 0.9 to 2.3 eV too high. Nine of the alloy channels weren't compared, SiGe among them. The channel's gap, which the barrier for electrons subtracts, is unchecked, as are the density, the permittivity and the bonds.", "properties": {}}, "caveats": ["The potential feels no long-range field, and it sets where the ions near the interface end up, and so the interface's dipole. Melting eight pairs again in r²SCAN moved their mean barriers by up to 0.7 eV, and the standard errors leave that out.", "A stack has a gap if r²SCAN gives it over 0.3 eV at its one k-point. The others are averaged in, and the mean is unsound if they are the majority.", "By our own rule, a cell is partly crystallised if its cations' strongest Bragg peak is over half a perfect crystal's. Glassy ones have 0.15 to 0.4 of it, and some lie between.", "The hybrid's gaps of these glasses can miss those of real films by about 2 eV either way. Silica's is 9.9 eV against a measured 8.9 (Afanas'ev and Stesmans, 2000)."], "against_photoemission": "This very pair wasn't compared. In the check's Ta₂O₅ on Si, the barrier for holes is 0.53 eV above one group's measured value. This design may miss by another amount.", "this_stack": {"electron_barrier_ev": 1.376, "hole_barrier_ev": 3.332, "r2scan_gap_at_one_k_point_ev": 1.227}, "mean_of_all_stacks": {"electron_barrier_ev": 0.896, "hole_barrier_ev": 3.814, "percent_with_a_gap": 100.0}, "partly_crystallised": false, "strongest_bragg_peak_of_the_cations": 0.231, "mean_atom_of_the_channel_faces": {"bonds_to_insulator_anions": 2.0, "bonds_to_insulator_cations": 0.0, "bonds_along_the_face": 0.0, "share_with_under_four_bonds": 0.0}, "largest_force_left_ev_angstrom": 0.08, "quench_ps": 13.8, "structure_from_learned_potential": {"lattice_angstrom": [[10.99, 0.0, 0.0], [0.0, 10.99, 0.0], [0.0, 0.0, 31.395]], "sites_fractional": [["Si", 0.0109, 0.0201, 0.4339], ["Si", 0.2212, 0.217, 0.4402], ["Si", 0.0066, 0.5267, 0.4366], ["Si", 0.2256, 0.7179, 0.4361], ["Si", 0.5181, 0.0261, 0.4467], ["Si", 0.7346, 0.2199, 0.4357], ["Si", 0.5083, 0.5344, 0.4399], ["Si", 0.7295, 0.7197, 0.4361], ["Ge", 0.1176, 0.3702, 0.3985], ["Si", 0.3749, 0.1228, 0.3986], ["Ge", 0.1219, 0.8706, 0.3957], ["Si", 0.3726, 0.6263, 0.3917], ["Ge", 0.6155, 0.374, 0.4004], ["Si", 0.874, 0.1247, 0.39], ["Ge", 0.6158, 0.8744, 0.3998], ["Si", 0.8714, 0.6254, 0.3909], ["Si", 0.9989, 0.2518, 0.3496], ["Ge", 0.2529, 0.998, 0.3518], ["Si", 0.998, 0.7501, 0.3495], ["Ge", 0.2469, 0.4938, 0.3508], ["Si", 0.4959, 0.2487, 0.3528], ["Ge", 0.7449, 0.9933, 0.3505], ["Si", 0.4982, 0.7527, 0.3506], ["Ge", 0.7443, 0.4931, 0.3508], ["Si", 0.1236, 0.1264, 0.3063], ["Si", 0.3764, 0.3736, 0.3063], ["Si", 0.1236, 0.6264, 0.3063], ["Si", 0.3764, 0.8736, 0.3063], ["Si", 0.6236, 0.1264, 0.3063], ["Si", 0.8764, 0.3736, 0.3063], ["Si", 0.6236, 0.6264, 0.3063], ["Si", 0.8764, 0.8736, 0.3063], ["Si", 0.9986, 0.0014, 0.2635], ["Si", 0.2514, 0.2486, 0.2635], ["Si", 0.9986, 0.5014, 0.2635], ["Si", 0.2514, 0.7486, 0.2635], ["Si", 0.4986, 0.0014, 0.2635], ["Si", 0.7514, 0.2486, 0.2635], ["Si", 0.4986, 0.5014, 0.2635], ["Si", 0.7514, 0.7486, 0.2635], ["Ge", 0.1236, 0.3736, 0.2198], ["Si", 0.3764, 0.1264, 0.2198], ["Ge", 0.1236, 0.8736, 0.2198], ["Si", 0.3764, 0.6264, 0.2198], ["Ge", 0.6236, 0.3736, 0.2198], ["Si", 0.8764, 0.1264, 0.2198], ["Ge", 0.6236, 0.8736, 0.2198], ["Si", 0.8764, 0.6264, 0.2198], ["Si", 0.9986, 0.2486, 0.175], ["Ge", 0.2514, 0.0014, 0.175], ["Si", 0.9986, 0.7486, 0.175], ["Ge", 0.2514, 0.5014, 0.175], ["Si", 0.4986, 0.2486, 0.175], ["Ge", 0.7514, 0.0014, 0.175], ["Si", 0.4986, 0.7486, 0.175], ["Ge", 0.7514, 0.5014, 0.175], ["Si", 0.1236, 0.1264, 0.1313], ["Si", 0.3764, 0.3736, 0.1313], ["Si", 0.1236, 0.6264, 0.1313], ["Si", 0.3764, 0.8736, 0.1313], ["Si", 0.6236, 0.1264, 0.1313], ["Si", 0.8764, 0.3736, 0.1313], ["Si", 0.6236, 0.6264, 0.1313], ["Si", 0.8764, 0.8736, 0.1313], ["Si", 0.9958, 0.0007, 0.0853], ["Si", 0.2461, 0.2516, 0.0896], ["Si", 0.0033, 0.499, 0.088], ["Si", 0.2503, 0.7458, 0.0856], ["Si", 0.4982, 0.0012, 0.0917], ["Si", 0.7544, 0.2503, 0.0864], ["Si", 0.4997, 0.5052, 0.0879], ["Si", 0.7501, 0.7516, 0.0883], ["Ge", 0.131, 0.3737, 0.0418], ["Si", 0.3788, 0.1306, 0.0511], ["Ge", 0.1137, 0.8653, 0.0413], ["Si", 0.3826, 0.6237, 0.0405], ["Ge", 0.6276, 0.3836, 0.0445], ["Si", 0.8796, 0.132, 0.0386], ["Ge", 0.6197, 0.8803, 0.0471], ["Si", 0.8787, 0.6282, 0.0473], ["Si", 0.9846, 0.2815, 0.9959], ["Ge", 0.2719, 0.9888, 0.0072], ["Si", 0.0066, 0.7159, 0.9969], ["Ge", 0.295, 0.46, 0.9956], ["Si", 0.5, 0.2509, 0.0075], ["Ge", 0.703, 0.0406, 0.0], ["Si", 0.4875, 0.7756, 0.0006], ["Ge", 0.7724, 0.498, 0.9975], ["O", 0.7998, 0.7571, 0.4805], ["O", 0.1159, 0.6216, 0.449], ["O", 0.1658, 0.4719, 0.8638], ["O", 0.9959, 0.7412, 0.6231], ["O", 0.8673, 0.3673, 0.9921], ["O", 0.8745, 0.1952, 0.7374], ["Ta", 0.8578, 0.875, 0.5182], ["O", 0.0707, 0.8878, 0.7961], ["O", 0.7719, 0.5483, 0.9438], ["O", 0.7092, 0.965, 0.9492], ["Ta", 0.9404, 0.8452, 0.7598], ["O", 0.0241, 0.8749, 0.5453], ["Ta", 0.1975, 0.9808, 0.7229], ["O", 0.2676, 0.0652, 0.6795], ["O", 0.1698, 0.624, 0.6663], ["Ta", 0.6298, 0.8592, 0.9124], ["Ta", 0.3004, 0.6596, 0.7017], ["O", 0.6294, 0.1239, 0.4489], ["Ta", 0.2795, 0.8914, 0.9181], ["Ta", 0.5608, 0.4292, 0.5652], ["Ta", 0.2325, 0.3087, 0.5437], ["O", 0.9295, 0.5461, 0.7342], ["O", 0.0446, 0.2656, 0.9491], ["O", 0.429, 0.5248, 0.4839], ["O", 0.2643, 0.7086, 0.8819], ["O", 0.9322, 0.493, 0.4809], ["O", 0.2702, 0.2592, 0.4866], ["O", 0.8126, 0.9522, 0.7432], ["O", 0.3239, 0.8357, 0.8126], ["Ta", 0.1159, 0.8133, 0.5894], ["O", 0.1846, 0.9404, 0.618], ["O", 0.6934, 0.0952, 0.6957], ["O", 0.0071, 0.7682, 0.7146], ["O", 0.1816, 0.2288, 0.8777], ["O", 0.4353, 0.5779, 0.5667], ["O", 0.2549, 0.5417, 0.7423], ["Ta", 0.4799, 0.9231, 0.8286], ["O", 0.5411, 0.7857, 0.5572], ["Ta", 0.8745, 0.6349, 0.9038], ["Ta", 0.631, 0.1844, 0.6435], ["O", 0.4047, 0.3391, 0.9826], ["O", 0.7469, 0.7535, 0.8926], ["O", 0.2534, 0.8182, 0.7176], ["Ta", 0.5285, 0.6921, 0.6085], ["O", 0.2658, 0.0571, 0.7674], ["O", 0.2629, 0.3234, 0.7985], ["O", 0.2918, 0.7367, 0.4825], ["O", 0.7333, 0.9819, 0.5255], ["O", 0.2352, 0.713, 0.5663], ["Ta", 0.6957, 0.0798, 0.7619], ["Ta", 0.923, 0.2508, 0.7994], ["O", 0.5967, 0.2227, 0.7629], ["Ta", 0.2283, 0.4908, 0.8042], ["O", 0.6397, 0.0629, 0.6017], ["Ta", 0.5162, 0.6179, 0.7834], ["O", 0.8745, 0.3516, 0.5747], ["O", 0.5632, 0.7493, 0.9573], ["Ta", 0.0647, 0.3409, 0.8936], ["O", 0.0457, 0.2921, 0.5168], ["Ta", 0.9763, 0.3072, 0.6231], ["O", 0.1885, 0.7794, 0.9495], ["O", 0.1808, 0.9368, 0.8733], ["Ta", 0.153, 0.6184, 0.9212], ["O", 0.789, 0.1287, 0.8089], ["O", 0.8658, 0.9485, 0.6539], ["Ta", 0.6352, 0.3784, 0.7433], ["O", 0.8122, 0.7918, 0.571], ["O", 0.6245, 0.6228, 0.4502], ["O", 0.2593, 0.1554, 0.5737], ["Ta", 0.3217, 0.0709, 0.6203], ["O", 0.102, 0.6084, 0.9851], ["O", 0.5469, 0.7481, 0.8198], ["O", 0.1325, 0.644, 0.8037], ["O", 0.0609, 0.1578, 0.8008], ["O", 0.392, 0.0657, 0.8395], ["O", 0.6281, 0.5571, 0.6045], ["O", 0.6822, 0.5613, 0.77], ["O", 0.1179, 0.113, 0.4492], ["O", 0.4541, 0.1645, 0.6428], ["O", 0.2662, 0.4985, 0.9414], ["Hf", 0.5633, 0.9621, 0.5527], ["O", 0.4569, 0.6917, 0.7363], ["O", 0.8498, 0.5552, 0.8508], ["O", 0.419, 0.9597, 0.5946], ["O", 0.8167, 0.6663, 0.6649], ["O", 0.6167, 0.3111, 0.6013], ["O", 0.9345, 0.2852, 0.8623], ["O", 0.6248, 0.9551, 0.8623], ["O", 0.6757, 0.4224, 0.5246], ["O", 0.821, 0.2077, 0.6417], ["O", 0.8667, 0.7205, 0.7889], ["O", 0.64, 0.3373, 0.6867], ["O", 0.9397, 0.966, 0.4746], ["O", 0.001, 0.4126, 0.7957], ["Ta", 0.1731, 0.7851, 0.8343], ["O", 0.9678, 0.4393, 0.6566], ["Ta", 0.8095, 0.8023, 0.6311], ["O", 0.4887, 0.4482, 0.7541], ["O", 0.4104, 0.6702, 0.6518], ["O", 0.0328, 0.7077, 0.8812], ["O", 0.3803, 0.5542, 0.8175], ["O", 0.0071, 0.5045, 0.9194], ["Ta", 0.8921, 0.0989, 0.6871], ["Hf", 0.9874, 0.6114, 0.6794], ["Hf", 0.2389, 0.1593, 0.8217], ["O", 0.4451, 0.8745, 0.8964], ["O", 0.9246, 0.7429, 0.9556], ["O", 0.0301, 0.1742, 0.6593], ["O", 0.3994, 0.3492, 0.5546], ["O", 0.5687, 0.9774, 0.779], ["O", 0.03, 0.0079, 0.7191], ["Ta", 0.8634, 0.5355, 0.7886], ["O", 0.5895, 0.1528, 0.9834], ["O", 0.7816, 0.3728, 0.7827], ["O", 0.2056, 0.4847, 0.5274], ["O", 0.6358, 0.805, 0.6355], ["Ta", 0.8938, 0.3556, 0.5153], ["O", 0.4851, 0.9966, 0.4959], ["Ta", 0.3169, 0.6068, 0.5234], ["O", 0.8099, 0.2479, 0.4797], ["O", 0.1233, 0.3348, 0.5938], ["O", 0.3865, 0.8789, 0.9863], ["O", 0.2477, 0.0302, 0.9525]]}, "structure_after_r2scan": {"lattice_angstrom": [[10.99, 0.0, 0.0], [0.0, 10.99, 0.0], [0.0, 0.0, 31.395]], "sites_fractional": [["Si", 0.0132, 0.0201, 0.4333], ["Si", 0.2232, 0.2159, 0.4395], ["Si", 0.0096, 0.527, 0.4364], ["Si", 0.2292, 0.7174, 0.4349], ["Si", 0.5218, 0.0276, 0.4452], ["Si", 0.7377, 0.2203, 0.4346], ["Si", 0.5107, 0.5337, 0.4378], ["Si", 0.7305, 0.7189, 0.4354], ["Ge", 0.1185, 0.3695, 0.399], ["Si", 0.3771, 0.1238, 0.3983], ["Ge", 0.1233, 0.8705, 0.3958], ["Si", 0.3749, 0.6265, 0.3905], ["Ge", 0.6186, 0.3739, 0.4], ["Si", 0.876, 0.1245, 0.3896], ["Ge", 0.6183, 0.8748, 0.3999], ["Si", 0.8734, 0.6255, 0.3911], ["Si", 0.9998, 0.2521, 0.3492], ["Ge", 0.2537, 0.9992, 0.3513], ["Si", 0.999, 0.7503, 0.3492], ["Ge", 0.2468, 0.494, 0.3504], ["Si", 0.4973, 0.2492, 0.3521], ["Ge", 0.7461, 0.9942, 0.35], ["Si", 0.4999, 0.7538, 0.3499], ["Ge", 0.7459, 0.4946, 0.3504], ["Si", 0.1236, 0.1264, 0.3063], ["Si", 0.3764, 0.3736, 0.3063], ["Si", 0.1236, 0.6264, 0.3063], ["Si", 0.3764, 0.8736, 0.3063], ["Si", 0.6236, 0.1264, 0.3063], ["Si", 0.8764, 0.3736, 0.3063], ["Si", 0.6236, 0.6264, 0.3063], ["Si", 0.8764, 0.8736, 0.3063], ["Si", 0.9986, 0.0014, 0.2635], ["Si", 0.2514, 0.2486, 0.2635], ["Si", 0.9986, 0.5014, 0.2635], ["Si", 0.2514, 0.7486, 0.2635], ["Si", 0.4986, 0.0014, 0.2635], ["Si", 0.7514, 0.2486, 0.2635], ["Si", 0.4986, 0.5014, 0.2635], ["Si", 0.7514, 0.7486, 0.2635], ["Ge", 0.1236, 0.3736, 0.2198], ["Si", 0.3764, 0.1264, 0.2198], ["Ge", 0.1236, 0.8736, 0.2198], ["Si", 0.3764, 0.6264, 0.2198], ["Ge", 0.6236, 0.3736, 0.2198], ["Si", 0.8764, 0.1264, 0.2198], ["Ge", 0.6236, 0.8736, 0.2198], ["Si", 0.8764, 0.6264, 0.2198], ["Si", 0.9986, 0.2486, 0.175], ["Ge", 0.2514, 0.0014, 0.175], ["Si", 0.9986, 0.7486, 0.175], ["Ge", 0.2514, 0.5014, 0.175], ["Si", 0.4986, 0.2486, 0.175], ["Ge", 0.7514, 0.0014, 0.175], ["Si", 0.4986, 0.7486, 0.175], ["Ge", 0.7514, 0.5014, 0.175], ["Si", 0.1236, 0.1264, 0.1313], ["Si", 0.3764, 0.3736, 0.1313], ["Si", 0.1236, 0.6264, 0.1313], ["Si", 0.3764, 0.8736, 0.1313], ["Si", 0.6236, 0.1264, 0.1313], ["Si", 0.8764, 0.3736, 0.1313], ["Si", 0.6236, 0.6264, 0.1313], ["Si", 0.8764, 0.8736, 0.1313], ["Si", 0.9954, 0.0017, 0.0857], ["Si", 0.2465, 0.2505, 0.0896], ["Si", 0.0041, 0.4982, 0.0881], ["Si", 0.2511, 0.7459, 0.0855], ["Si", 0.4987, 0.0009, 0.0916], ["Si", 0.7544, 0.2508, 0.0864], ["Si", 0.5007, 0.5046, 0.0878], ["Si", 0.7495, 0.7524, 0.0887], ["Ge", 0.1319, 0.373, 0.0416], ["Si", 0.3802, 0.1312, 0.0508], ["Ge", 0.1166, 0.8711, 0.0413], ["Si", 0.3839, 0.6229, 0.0401], ["Ge", 0.6262, 0.3817, 0.044], ["Si", 0.8785, 0.1316, 0.0385], ["Ge", 0.6211, 0.8812, 0.0466], ["Si", 0.875, 0.6261, 0.0477], ["Si", 0.9856, 0.2795, 0.9967], ["Ge", 0.2766, 0.9904, 0.0067], ["Si", 0.0141, 0.7129, 0.0024], ["Ge", 0.295, 0.4604, 0.9956], ["Si", 0.4979, 0.2511, 0.0064], ["Ge", 0.7016, 0.0431, 0.0002], ["Si", 0.4898, 0.7749, 0.0009], ["Ge", 0.7738, 0.4928, 0.9984], ["O", 0.8022, 0.7549, 0.4799], ["O", 0.1199, 0.6212, 0.4484], ["O", 0.1653, 0.4463, 0.8578], ["O", 0.0045, 0.7375, 0.6234], ["O", 0.8699, 0.366, 0.9893], ["O", 0.882, 0.1859, 0.7382], ["Ta", 0.8622, 0.8723, 0.5174], ["O", 0.0679, 0.8715, 0.7996], ["O", 0.7727, 0.5443, 0.9439], ["O", 0.7109, 0.9658, 0.949], ["Ta", 0.9422, 0.8341, 0.7613], ["O", 0.0281, 0.8718, 0.5452], ["Ta", 0.2016, 0.9724, 0.7208], ["O", 0.2715, 0.0654, 0.6794], ["O", 0.1748, 0.6153, 0.6658], ["Ta", 0.6363, 0.8546, 0.9134], ["Ta", 0.3061, 0.6505, 0.7009], ["O", 0.6333, 0.1253, 0.4493], ["Ta", 0.2828, 0.8923, 0.9185], ["Ta", 0.5656, 0.4292, 0.5653], ["Ta", 0.2389, 0.3052, 0.5429], ["O", 0.9261, 0.5344, 0.7327], ["O", 0.0501, 0.2608, 0.9506], ["O", 0.4288, 0.5203, 0.4814], ["O", 0.2619, 0.7069, 0.8881], ["O", 0.9381, 0.495, 0.4816], ["O", 0.2762, 0.2555, 0.4861], ["O", 0.8157, 0.9422, 0.7437], ["O", 0.3276, 0.8206, 0.8163], ["Ta", 0.1219, 0.8103, 0.5887], ["O", 0.1926, 0.9381, 0.6167], ["O", 0.6992, 0.0876, 0.6955], ["O", 0.0111, 0.756, 0.7165], ["O", 0.1845, 0.2142, 0.8784], ["O", 0.4435, 0.5812, 0.5641], ["O", 0.2586, 0.5309, 0.741], ["Ta", 0.4811, 0.9101, 0.8297], ["O", 0.5523, 0.7873, 0.556], ["Ta", 0.877, 0.6206, 0.9033], ["Ta", 0.6378, 0.1811, 0.643], ["O", 0.4038, 0.3394, 0.9806], ["O", 0.7606, 0.7513, 0.896], ["O", 0.2578, 0.8099, 0.7153], ["Ta", 0.5328, 0.6934, 0.6075], ["O", 0.2628, 0.0393, 0.768], ["O", 0.2687, 0.3044, 0.7971], ["O", 0.2959, 0.7354, 0.4815], ["O", 0.7378, 0.9789, 0.5252], ["O", 0.2388, 0.7094, 0.5649], ["Ta", 0.6939, 0.0662, 0.7616], ["Ta", 0.9227, 0.2365, 0.8014], ["O", 0.5955, 0.2093, 0.7618], ["Ta", 0.2382, 0.4739, 0.8028], ["O", 0.6463, 0.0619, 0.6006], ["Ta", 0.5191, 0.6073, 0.7835], ["O", 0.8818, 0.3412, 0.5735], ["O", 0.5669, 0.7464, 0.9577], ["Ta", 0.0731, 0.3324, 0.8942], ["O", 0.0539, 0.2899, 0.5148], ["Ta", 0.9804, 0.2983, 0.623], ["O", 0.1835, 0.7949, 0.9531], ["O", 0.1877, 0.9353, 0.8725], ["Ta", 0.1428, 0.6326, 0.9292], ["O", 0.7862, 0.1166, 0.8087], ["O", 0.8704, 0.9412, 0.6541], ["Ta", 0.6357, 0.3666, 0.7438], ["O", 0.8189, 0.7868, 0.5705], ["O", 0.6248, 0.6232, 0.45], ["O", 0.2764, 0.1519, 0.5727], ["Ta", 0.3297, 0.0665, 0.6203], ["O", 0.1195, 0.6113, 0.9937], ["O", 0.552, 0.7351, 0.82], ["O", 0.1458, 0.6314, 0.8043], ["O", 0.0597, 0.1429, 0.8027], ["O", 0.3982, 0.0564, 0.8383], ["O", 0.6316, 0.5577, 0.6043], ["O", 0.6838, 0.5488, 0.7693], ["O", 0.1206, 0.1118, 0.4492], ["O", 0.4627, 0.1584, 0.6439], ["O", 0.2559, 0.5029, 0.9418], ["Hf", 0.5677, 0.963, 0.5513], ["O", 0.4602, 0.6833, 0.7366], ["O", 0.8525, 0.5431, 0.8504], ["O", 0.4289, 0.9536, 0.5962], ["O", 0.8229, 0.6567, 0.6628], ["O", 0.6203, 0.3103, 0.602], ["O", 0.9407, 0.2768, 0.8634], ["O", 0.6301, 0.9419, 0.8615], ["O", 0.6773, 0.4213, 0.5242], ["O", 0.8261, 0.2015, 0.642], ["O", 0.8682, 0.7057, 0.7878], ["O", 0.6466, 0.3305, 0.687], ["O", 0.9423, 0.9659, 0.4743], ["O", 0.9966, 0.3977, 0.7932], ["Ta", 0.1719, 0.7701, 0.8372], ["O", 0.9777, 0.4331, 0.6549], ["Ta", 0.8157, 0.7956, 0.6304], ["O", 0.4895, 0.4378, 0.7538], ["O", 0.4151, 0.6664, 0.6509], ["O", 0.037, 0.7024, 0.8793], ["O", 0.3874, 0.5391, 0.8186], ["O", 0.0139, 0.5001, 0.9196], ["Ta", 0.8962, 0.0908, 0.6881], ["Hf", 0.992, 0.6042, 0.6791], ["Hf", 0.2399, 0.1433, 0.8228], ["O", 0.4496, 0.8694, 0.8966], ["O", 0.9599, 0.7165, 0.9535], ["O", 0.034, 0.1657, 0.6597], ["O", 0.4036, 0.3515, 0.5547], ["O", 0.5685, 0.963, 0.7785], ["O", 0.0332, 0.9957, 0.7193], ["Ta", 0.8637, 0.5207, 0.7875], ["O", 0.5887, 0.1534, 0.9822], ["O", 0.7781, 0.3589, 0.7847], ["O", 0.2108, 0.481, 0.5274], ["O", 0.6425, 0.8012, 0.6356], ["Ta", 0.9024, 0.3534, 0.5141], ["O", 0.4886, 0.9953, 0.4945], ["Ta", 0.3213, 0.6043, 0.5217], ["O", 0.817, 0.2494, 0.4779], ["O", 0.1272, 0.321, 0.5925], ["O", 0.3896, 0.8779, 0.9858], ["O", 0.256, 0.034, 0.952]]}, "definitions": "The barrier for holes is the channel's valence edge less the insulator's, and that for electrons is the insulator's conduction edge less the channel's. By our own rule, the glass's valence edge passes over one filled level for every 20 anions, which in oxides usually puts it 0.2 to 0.7 eV under the highest, and with nitrogen can put it further. Its conduction edge passes over up to as many empty levels that are spread over fewer than ten atoms.", "run_times": ["r²SCAN and HSE06 on the channel's crystal in our DFT code (8 atoms): 120 s on 16 vCPUs (Intel Xeon).", "melt, quench and vibrations of the glass with PET-MAD, 6 runs (100 atoms): 1,590 to 1,985 s each on 4 vCPUs (AMD EPYC).", "r²SCAN relaxation of the glass in our DFT code, 6 runs (100 atoms): 165 to 435 s each on 16 vCPUs (AMD EPYC, Intel Xeon).", "levels of the glass in our DFT code, once with HSE06 and twice with dielectric-dependent PBE0, 6 runs (100 atoms): 236 to 501 s each on 16 vCPUs (AMD EPYC).", "melt and quench of the insulator on the channel with PET-MAD, 10 runs (211 atoms): 512 to 1,858 s each on 16 vCPUs (AMD EPYC, Intel Xeon).", "r²SCAN relaxation of the stack in our DFT code, 10 runs (211 atoms): 133 to 450 s each on 16 vCPUs (AMD EPYC, Intel Xeon)."]}